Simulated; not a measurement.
{"formula": "Cu3Sn4", "space_group": "R-3m", "property": "orbital make-up of the electronic states", "method": {"name": "r²SCAN, with Löwdin's projections of the states", "program": "our DFT code", "known_error": "In our tests on 61 crystals, our DFT code and VASP agreed within 0.05 eV on a centre and 1 point on a share nine times in ten, but another choice of orbitals often changes a share by 10 to 60% of itself, and typically moves a centre by 0.1 eV, or by 0.3 for an early metal's d and 0.7 for a metal's p."}, "notes": ["Our DFT code projects the states on free atoms' orbitals, made orthogonal by Löwdin's method, and our own script averages over energy, so counts and shares are approximate.", "A shell's centre is the mean energy of the middle 80% of its filled states, over all its element's atoms, and its marks are the means around their 10% and 90% points. Its count includes its share of the bonds, so a formally empty shell has one too.", "Energies are from the Fermi level, and states are counted down to −12 eV, or −17 for Sn 5s and Sn 5p. A shell may have gaps between its marks, so its centre is a mean and needn't be a level. Weight in a distant band can pull a mark far out, and the centre too.", "Densities of states are of both spins, and are converged to about 5%, except beside narrow peaks and in dips. Those at the Fermi level are averaged over about 0.1 eV, so beside a steep edge they take in its tail.", "The rest of the states lies in shells that aren't named, such as most elements' outer s, or in no orbital, as between the atoms. Most metals' empty p shells aren't projected on, so their neighbours' counts and shares take in part of that weight.", "These states are calculated without spin–orbit coupling, which would split Sn 5p.", "The remaining notes are on the crystal's structure and ground state.", "r²SCAN puts grey tin, the reference for Sn, about 0.1 eV per atom too far below white tin, the metal (against the real difference in Mehl et al., arXiv:2010.07168). So a metal's formation energy can be about 0.1 eV too high for each Sn atom, as our fit to measured intermetallics also finds, with a wide scatter. That changes its energy above the hull only where elemental Sn is a competing phase."], "values": {"filled_shells": {"Cu 3d": {"electrons_per_atom": 9.7, "centre_eV": -3.63, "lower_mark_eV": -4.5, "upper_mark_eV": -2.7}, "Sn 5s": {"electrons_per_atom": 1.6, "centre_eV": -7.2, "lower_mark_eV": -10.2, "upper_mark_eV": -1.8}, "Sn 5p": {"electrons_per_atom": 2.7, "centre_eV": -3.52, "lower_mark_eV": -7.9, "upper_mark_eV": -0.7}}, "states_at_the_fermi_level_per_eV_per_atom": 0.33, "mean_states_per_eV_per_atom_in_ranges_from_the_fermi_level": {"−1.5 to 0 eV": 0.37, "−0.3 to 0 eV": 0.34, "0 to 0.3 eV": 0.36, "0 to 1.5 eV": 0.35}, "shares_at_the_fermi_level_percent": {"Sn 5p": 61, "Sn 5s": 16, "Cu 3d": 12, "the rest": 10}, "states_at_the_fermi_level_per_eV_per_atom_of_its_element": {"Cu 3d": 0.098, "Sn 5s": 0.094, "Sn 5p": 0.36}}, "structure": {"cell": {"a": 4.292, "c": 26.399}, "sites": [["Cu", "3a", 0, 0, 0], ["Cu", "6c", 0, 0, 0.0946], ["Sn", "6c", 0, 0, 0.2015], ["Sn", "6c", 0, 0, 0.3788]], "relaxed_in": "r²SCAN", "starting_structure": "a calculated one from the Alexandria database"}, "ground_state": {"method": "r²SCAN", "program": "our DFT code", "energy_above_hull_meV_per_atom": 57, "magnetic_order": "none"}, "notes_on_the_results": {"notes": ["Within 1.5 eV of the Fermi level the density of states, per eV and atom and averaged over about 0.1 eV, is highest (0.44) at −1.25 eV. Within 1.5 eV of the Fermi level it is lowest (0.28) at +0.75 eV.", "The remaining notes are on the crystal's structure and ground state.", "The crystal's relaxation began in space group C2/m with 7 atoms in the primitive cell, and ended within 0.03 Å of the higher symmetry of space group R-3m."]}, "run_times": {"this_property": ["Our DFT code, r²SCAN single point with density of states (7 atoms, 10×10×10 k-mesh, 18×18×18 k-mesh for the density of states): 45 s on 16 vCPUs (AMD EPYC)."]}}